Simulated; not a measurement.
{"title": "GaH(g) → GaH*, on H-covered InN(000-1)", "sort": "adsorption of a growth species", "process": "epitaxy on InN from the vapour, or its doping, pretreatment or contamination", "equation": "GaH(g) → GaH*", "surface": "H-covered InN(000-1): the face that ends in N. Three top atoms in four bear H. In the equation, * marks a group on the surface.", "molecules": ["gallium monohydride"], "series": [{"series": "adsorption of a growth species, as the crystal changes (reaction: GaH(g) → GaH*; face: (000-1); cover: H; with one top atom in four uncovered)", "what_changes": "the crystal", "here": "InN"}, {"series": "adsorption of a growth species, as the reaction changes (crystal: InN; face: (000-1); cover: H; with one top atom in four uncovered)", "what_changes": "the reaction", "here": "GaH(g) → GaH*"}, {"series": "adsorption of a growth species, as the face changes (reaction: GaH(g) → GaH*; crystal: InN; cover: H)", "what_changes": "the face", "here": "(000-1), with one top atom in four uncovered"}], "method": {"slab": "The slab has 8 atomic layers, and was built at the bulk's r²SCAN+rVV10 lattice constants. Its lowest two layers are held, as is the underside's ending of H on three dangling bonds in four and NH₃ on the fourth. The top's reconstruction and cover were chosen, and weren't tested against others. For this record DFT relaxed all but the 45 held atoms of the slab's 126 (In₄₈N₅₁H₂₇), in a periodic cell of 12.25 by 12.25 Å at 120° (1.30 nm²) that is 27.5 Å high.", "dft": "Plane-wave PAW DFT in our DFT code, with a cutoff of 510 eV (around which the plane waves fade out), a 2×2 mesh of k-points shifted from Γ by 0.5 and 0.5 of a step, Gaussian smearing of 0.02 eV and a dipole correction. Each gas is one molecule in a box, at the same cutoff. Structures were converged on r²SCAN+rVV10's own forces, to 0.03 eV/Å unless a doubt says otherwise, by our optimiser, in which a learned potential only chooses the next point. Each energy is then a single point with a search for lower electronic states, magnetic ones included. The values in HSE06-D3(BJ), rev-vdW-DF2, RPBE and ωB97M-V are such single points on r²SCAN+rVV10's structures, and not those methods' own minima or saddles. RPBE has no dispersion term, so can put a state that dispersion binds, as it does a large adsorbed molecule, far too high.", "search": "Where a state's sites or forms were searched, that was done with the potential PET-MAD (PET-MAD-S 1.6, learned from r²SCAN without spin), with D3(BJ) added. DFT relaxed the lowest few, and its lowest is given, passing over any that were seen to have split or swapped atoms. A lower form may exist."}, "known_errors": ["This sort of step hasn't been checked against measurements. Where 17 of our saddles' energies from the gas were set against experiments, mostly for small molecules on silicon and metals, r²SCAN+rVV10 was off by 0.38 eV on average (70% of their mean size), and too low in 16. On the same structures the error was 0.30 eV (55%) in rev-vdW-DF2, 0.28 eV (51%) in RPBE.", "On our structures, mostly of non-metals, VASP's single points repeated 133 of r²SCAN+rVV10's barriers to 0.008 eV on average (1% of their mean size), and 159 reaction energies to 0.012 eV (1%). A finer k-mesh moved such values by under 0.01 eV on average (under 1%), and by 0.17 eV at most.", "Energies are electronic ones, extrapolated to no smearing, with no zero-point, thermal or entropy terms and no spin–orbit coupling. They hold for this slab and coverage, and the slab's size wasn't varied for this case."], "values": [{"quantity": "adsorption energy", "definition": "The energy with the molecule in the lowest place that was found, less that of the surface and the molecule apart, so it's negative where it binds. No path from the gas was calculated. Forms in which it takes a covering atom from the surface, which can lie lower, were passed over.", "eV": {"r²SCAN+rVV10": -1.72, "HSE06-D3(BJ)": -1.72, "rev-vdW-DF2": -1.41, "RPBE": -0.9}, "agreement": "The slab's 3 methods with dispersion agree on the sign, and span 0.31 eV, or 18% of r²SCAN+rVV10's value. RPBE, without dispersion, has the same sign as r²SCAN+rVV10."}], "states": {"about": "All of these are r²SCAN+rVV10's, unless a key names another method. An atom's number is its place in the cell, and a bonded neighbour is any atom within about 1.3 times the sum of the covalent radii, which at a saddle can be a mere contact. A slab's gap and edges are those of the whole thin slab at its k-points, surface states and underside included, so they aren't the material's own. Those points omit Γ, so they can overstate even the slab's gap, and serve only to compare states. Where a molecule has no bound empty level, its LUMO is a state of its box. The dipole is the whole cell's, and is positive where its positive end is on top.", "each": [{"state": "the surface", "formula": "In₄₈N₅₁H₂₇", "forms_relaxed_by_dft": 1, "gap_eV": {"r²SCAN+rVV10": 1.37, "HSE06-D3(BJ)": 1.98}, "band_edges_from_the_vacuum_eV": {"r²SCAN+rVV10": {"highest_filled": -4.45, "lowest_empty": -3.08}, "HSE06-D3(BJ)": {"highest_filled": -4.82, "lowest_empty": -2.84}}, "dipole_e_Å": 0.19}, {"state": "GaH in the gas", "formula": "GaH", "bonded_neighbours_Å": {"Ga1": "H2 1.67", "H2": "Ga1 1.67"}, "bader_charges_e": {"Ga1": 0.51, "H2": -0.51}, "homo_lumo_gap_eV": {"r²SCAN+rVV10": 3.02, "HSE06-D3(BJ)": 3.52}}, {"state": "GaH on the surface", "formula": "GaIn₄₈N₅₁H₂₈", "forms_relaxed_by_dft": 4, "bonded_neighbours_Å": {"Ga127": "H128 1.71, N1 2.03", "H128": "Ga127 1.71"}, "bader_charges_e": {"Ga127": 0.46, "H128": -0.53}, "gap_eV": {"r²SCAN+rVV10": 0.36, "HSE06-D3(BJ)": 0.69}, "band_edges_from_the_vacuum_eV": {"r²SCAN+rVV10": {"highest_filled": -4.22, "lowest_empty": -3.86}, "HSE06-D3(BJ)": {"highest_filled": -4.39, "lowest_empty": -3.7}}, "dipole_e_Å": -0.39, "positions_Å": "N1 4.08 0.00 17.67; Ga127 4.09 -0.02 19.70; H128 4.92 1.46 19.83"}]}, "run_times": ["relaxations with the learned potential PET-MAD and D3(BJ) (128 atoms): 172 s on 8 vCPUs (AMD EPYC).", "r²SCAN+rVV10 relaxation in our DFT code, with the learned potential PET-MAD choosing the steps, 5 runs (126 to 128 atoms): 82 to 113 s each on 16 vCPUs (AMD EPYC).", "r²SCAN+rVV10 single point in our DFT code, with a search for lower electronic states, 5 runs (126 to 128 atoms): 156 to 588 s each on 16 vCPUs (AMD EPYC, Intel Xeon).", "rev-vdW-DF2 single point in our DFT code, with a search for lower electronic states, 2 runs (126 to 128 atoms): 181 to 357 s each on 16 vCPUs (AMD EPYC 9755, Intel Xeon).", "RPBE single point in our DFT code, with a search for lower electronic states, 2 runs (126 to 128 atoms): 150 to 168 s each on 16 vCPUs (AMD EPYC, AMD EPYC 9755).", "HSE06-D3(BJ) single point in our DFT code, with a search for lower electronic states, 2 runs (126 to 128 atoms): 26 to 30 s each on one H100.", "ωB97M-V single point in our DFT code, with a search for lower electronic states (126 atoms): 68 s on one H100.", "r²SCAN+rVV10 relaxation of a molecule in our DFT code, with the learned potential PET-MAD choosing the steps (2 atoms): 13 s on 8 vCPUs (AMD EPYC).", "r²SCAN+rVV10 single point of a molecule in our DFT code, with a search for lower electronic states (2 atoms): 20 s on 8 vCPUs (AMD EPYC).", "rev-vdW-DF2 single point of a molecule in our DFT code, with a search for lower electronic states (2 atoms): 9 s on 8 vCPUs (AMD EPYC).", "RPBE single point of a molecule in our DFT code, with a search for lower electronic states (2 atoms): 7 s on 8 vCPUs (AMD EPYC).", "HSE06-D3(BJ) single point of a molecule in our DFT code, with a search for lower electronic states (2 atoms): 10 s on 8 vCPUs (AMD EPYC).", "ωB97M-V single point of a molecule in our DFT code, with a search for lower electronic states (2 atoms): 28 s on 8 vCPUs (AMD EPYC)."]}